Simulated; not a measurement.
{"material": "amorphous SiO₂/largely crystalline HfO₂ with an oxide layer of 75% Al and 25% Eu", "family": "dipole layers between amorphous silica and largely crystalline hafnia", "design": {"dopant": "Eu", "codopant": "Al", "share": 75}, "added_cations_1e14_per_cm2": {"Al": 5.44, "Eu": 1.81}, "method": "Learned potentials made this structure. NEP89 quenched the two films, and PET-MAD relaxed them, and then, with every mass set to 25 u, melted the middle of the stack at 5000 K, held it at 3200 K for 4.5 ps, cooled it to 1400 K in 9 ps and then to 100 K, and relaxed it. r²SCAN in VASP at 420 eV (PAW, Γ point, dipole correction) then relaxed it for up to 12 steps, towards 0.12 eV/Å. Atoms tagged 0 stayed where the potentials put them, and those tagged 2 moved as one body. A threshold shift is the vacuum step of a blank, which is the same stack with a layer of HfO₂, less this stack's. The learned potential is poor for open 4f shells, so it melted Y in place of Eu, and only the DFT relaxation tells the two apart. There Eu is trivalent, with its 4f electrons held in the core, so their levels are left out of the gap. Our DFT code has no PAW file of Eu, Gd or Yb with 4f in the core, so VASP calculated these cells. The undoped ones are our DFT code's.", "check_against_measurements": "This method missed its check: for six elements, differences between mean shifts were 0.32 V off, where 0.25 was allowed and predicting no change gives 0.44. That supports a large change's direction, and not its size. The other quantities are unchecked. Measured with Al alone, in other stacks: +40 mV for each 10¹⁴/cm² (Suarez-Segovia et al., IEEE Electron Device Letters), and +0.12 V for 0.56 nm of its oxide (Zheng et al., IEEE Transactions on Electron Devices, 2022). No measured shift was compared for Eu.", "limits": "There is no silicon channel, gate metal or fixed charge, and the layer was put at the interface by hand. The potentials have no explicit long-range electrostatics. PET-MAD's energies favour large dipoles more than r²SCAN's do, so it probably exaggerates differences between layers. The slab's free faces can set its gap. The melt's height is fixed by an assumed volume for each oxide, which the added thickness mostly repeats.", "note": "This is one small glass. Its step scatters from glass to glass by 0.6 to 1.2 V, depending on the layer, so only the mean of many is a prediction. A state's shares are of its weight inside VASP's PAW spheres, and another division would give other shares.", "zero_of_the_shifts": "The blank only adds HfO₂ to HfO₂, which should shift nothing, yet its vacuum step lies 0.26 ± 0.05 V from that of the stack with no layer, for an unknown cause. So the zero of these shifts is unsure by about that much, and those from the blank were mostly more negative than the measured ones.", "threshold_shift_of_all_cells_V": {"mean": 0.061, "standard_error": 0.088, "cells": 125, "mean_from_the_stack_with_no_layer": 0.329}, "r2SCAN": {"vacuum_step_hafnia_less_silica_eV": -1.269, "slab_gap_eV": 3.72, "highest_filled_state_shares": {"O": 0.92, "Si": 0.0, "Hf": 0.07, "Eu": 0.01, "Al": 0.0}, "lowest_empty_state_shares": {"O": 0.14, "Si": 0.0, "Hf": 0.86, "Eu": 0.0, "Al": 0.0}, "threshold_shift_V": -0.319, "largest_force_left_eV_per_angstrom": 0.317, "dopants": {"Al": {"effective_coordination_number": 4.04, "oxygen_bond_angstrom": 1.774, "share_of_its_oxygens_on_Si": 0.11, "share_of_its_oxygens_on_Hf": 0.72}, "Eu": {"effective_coordination_number": 5.55, "oxygen_bond_angstrom": 2.318, "share_of_its_oxygens_on_Si": 0.15, "share_of_its_oxygens_on_Hf": 0.69}}, "Si_O_Si_bridges": 46, "oxygens_on_one_Si": 4, "O_O_bonds": 0}, "structure_from_the_learned_potentials": {"cell_angstrom": [10.5, 10.5, 29.0], "elements": "O Si O O Si O O O O O O O Si Si O O Si Si O O Si O O O O O O Si Si O Si Si O Si Si Si O Si O O O Si Si O O O O O Si Si O O Si Si O O O O O O Si O O O O Si O O O O Si O O O O Hf O O Hf O O O O O O O Hf O O O O O O Hf O O O O Hf O O O Hf Hf O O Hf Hf O O O O O O O O Hf O Hf O Hf Hf O Hf O Hf O Hf O Hf Hf O Hf O O Hf O Hf Hf O O Hf O Hf O Eu O Al O Al O O O Al O O Al O Al O O O Eu Al", "tags": "11101010001001110000010010011111101100010101111100010010000101001011001012222211221111222121212211221211112221111112122212222121211121212221121111111111111111111111", "positions_angstrom": [[4.639, 4.479, 10.452], [2.077, 7.858, 12.194], [9.591, 2.025, 11.523], [10.174, 3.996, 5.37], [5.81, 1.617, 11.872], [6.128, 1.006, 5.848], [5.595, 1.636, 10.265], [4.032, 7.667, 8.472], [0.287, 7.834, 7.686], [8.171, 8.088, 8.036], [4.808, 0.48, 12.496], [9.475, 1.37, 5.762], [5.433, 10.312, 6.743], [3.225, 4.242, 9.691], [9.833, 8.414, 10.004], [9.171, 9.997, 11.905], [9.619, 8.668, 8.436], [2.504, 10.096, 7.004], [2.319, 4.42, 5.749], [2.261, 8.677, 6.202], [0.765, 8.012, 6.142], [6.84, 7.059, 10.059], [1.303, 0.606, 6.631], [10.314, 9.224, 5.531], [8.368, 7.489, 12.089], [5.412, 8.695, 6.425], [7.575, 3.194, 5.672], [10.104, 2.663, 12.957], [4.642, 9.457, 11.94], [2.289, 2.925, 10.134], [6.807, 7.157, 11.67], [8.534, 0.865, 11.295], [10.25, 4.112, 9.935], [4.936, 7.294, 7.168], [5.096, 4.543, 12.032], [1.123, 3.944, 10.776], [6.409, 2.52, 7.975], [6.594, 1.3, 9.036], [6.242, 6.45, 7.615], [2.086, 5.24, 10.391], [8.523, 5.543, 8.594], [9.579, 8.47, 11.593], [10.264, 0.127, 6.415], [8.02, 0.924, 9.745], [0.733, 3.702, 12.326], [1.476, 4.513, 14.956], [5.837, 8.384, 12.172], [2.375, 6.766, 13.302], [9.132, 2.937, 6.079], [0.816, 5.0, 6.003], [6.099, 10.469, 8.225], [2.378, 7.897, 10.583], [6.217, 2.586, 6.349], [9.75, 4.507, 8.468], [0.491, 8.231, 12.359], [9.269, 3.171, 7.683], [0.504, 5.069, 7.601], [4.152, 6.164, 6.291], [0.719, 6.55, 5.438], [4.386, 9.488, 10.359], [3.755, 4.588, 6.522], [3.857, 4.59, 12.999], [2.544, 9.824, 8.596], [3.454, 4.271, 8.085], [3.207, 9.044, 12.697], [7.463, 6.754, 8.607], [5.8, 3.119, 12.41], [7.252, 1.029, 12.252], [3.888, 0.28, 6.602], [4.923, 3.544, 6.023], [3.29, 8.686, 9.485], [9.679, 10.195, 7.878], [7.913, 9.574, 18.452], [2.795, 2.552, 21.61], [0.07, 2.544, 21.804], [4.2, 7.794, 22.1], [2.828, 0.795, 23.561], [8.079, 0.796, 23.561], [9.836, 0.039, 15.033], [10.02, 5.488, 18.595], [0.063, 6.04, 21.809], [8.073, 4.295, 23.575], [2.362, 7.791, 19.663], [2.147, 5.557, 17.995], [4.505, 4.37, 20.072], [4.769, 3.093, 17.654], [9.446, 4.291, 22.1], [2.824, 4.292, 23.57], [0.389, 0.789, 23.619], [8.837, 3.274, 13.755], [2.787, 6.038, 21.612], [9.317, 4.024, 16.346], [8.037, 6.038, 21.614], [5.9, 6.015, 19.55], [8.046, 2.554, 21.614], [0.07, 9.539, 21.801], [4.593, 0.808, 19.949], [6.922, 4.118, 19.548], [1.537, 2.543, 23.192], [8.076, 7.792, 23.565], [0.292, 6.713, 16.515], [5.635, 7.798, 23.63], [8.378, 4.346, 18.139], [1.527, 0.77, 17.196], [9.49, 2.94, 19.17], [7.983, 0.713, 15.139], [4.2, 4.295, 22.099], [6.788, 2.546, 23.197], [5.316, 9.543, 21.808], [5.674, 0.168, 17.378], [1.218, 4.266, 20.358], [4.85, 5.994, 17.847], [7.517, 6.295, 18.369], [7.661, 2.402, 17.414], [3.28, 0.875, 16.249], [0.385, 7.792, 23.624], [0.68, 4.726, 16.676], [5.639, 0.795, 23.622], [9.451, 7.79, 22.097], [5.632, 4.295, 23.628], [8.671, 1.034, 18.517], [4.205, 0.797, 22.096], [2.824, 7.791, 23.567], [6.783, 6.044, 23.2], [5.321, 2.547, 21.807], [1.18, 6.117, 19.708], [5.313, 6.046, 21.813], [1.212, 9.351, 19.849], [2.794, 9.542, 21.611], [5.515, 2.668, 19.579], [7.728, 2.932, 15.399], [7.029, 1.173, 19.702], [1.536, 9.539, 23.192], [1.978, 0.691, 19.156], [8.046, 9.542, 21.612], [0.895, 2.482, 19.695], [0.382, 4.29, 23.626], [9.456, 0.791, 22.094], [6.786, 9.543, 23.194], [9.574, 8.749, 15.848], [10.078, 0.655, 19.989], [1.532, 6.039, 23.196], [5.503, 7.976, 19.828], [6.044, 9.91, 19.3], [1.316, 2.773, 17.697], [9.129, 7.698, 17.911], [10.214, 7.822, 19.95], [4.762, 1.608, 16.737], [5.537, 9.359, 14.932], [0.901, 8.339, 16.284], [10.011, 0.938, 16.823], [5.802, 1.843, 15.354], [3.838, 5.402, 15.68], [5.101, 4.635, 16.676], [1.316, 9.913, 15.427], [2.736, 7.936, 16.331], [3.314, 6.471, 17.067], [6.706, 4.5, 16.091], [6.414, 0.132, 15.607], [0.194, 1.44, 13.835], [0.779, 9.272, 17.875], [6.199, 5.753, 12.219], [3.487, 9.477, 14.962], [2.812, 5.278, 14.163]]}, "structure_after_r2SCAN": {"cell_angstrom": [10.5, 10.5, 29.0], "elements": "O Si O O Si O O O O O O O Si Si O O Si Si O O Si O O O O O O Si Si O Si Si O Si Si Si O Si O O O Si Si O O O O O Si Si O O Si Si O O O O O O Si O O O O Si O O O O Si O O O O Hf O O Hf O O O O O O O Hf O O O O O O Hf O O O O Hf O O O Hf Hf O O Hf Hf O O O O O O O O Hf O Hf O Hf Hf O Hf O Hf O Hf O Hf Hf O Hf O O Hf O Hf Hf O O Hf O Hf O Eu O Al O Al O O O Al O O Al O Al O O O Eu Al", "tags": "11101010001001110000010010011111101100010101111100010010000101001011001012222211221111222121212211221211112221111112122212222121211121212221121111111111111111111111", "positions_angstrom": [[4.673, 4.591, 10.513], [2.11, 7.982, 12.214], [9.365, 2.365, 11.595], [10.174, 3.996, 5.37], [5.845, 1.651, 11.859], [6.128, 1.006, 5.848], [5.588, 1.626, 10.264], [4.032, 7.667, 8.472], [0.287, 7.834, 7.686], [8.171, 8.088, 8.036], [4.802, 0.533, 12.501], [9.475, 1.37, 5.762], [5.433, 10.312, 6.743], [3.291, 4.322, 9.702], [9.86, 8.396, 9.996], [9.375, 10.226, 11.712], [9.619, 8.668, 8.436], [2.504, 10.096, 7.004], [2.319, 4.42, 5.749], [2.261, 8.677, 6.202], [0.765, 8.012, 6.142], [6.88, 7.107, 10.07], [1.303, 0.606, 6.631], [10.314, 9.224, 5.531], [8.389, 7.738, 12.108], [5.412, 8.695, 6.425], [7.575, 3.194, 5.672], [10.099, 2.972, 12.932], [4.645, 9.492, 11.902], [2.362, 3.032, 10.223], [6.875, 7.256, 11.68], [8.56, 1.037, 11.282], [10.305, 4.152, 9.917], [4.936, 7.294, 7.168], [5.21, 4.628, 12.078], [1.184, 4.096, 10.751], [6.409, 2.52, 7.975], [6.594, 1.3, 9.036], [6.242, 6.45, 7.615], [2.135, 5.367, 10.29], [8.523, 5.543, 8.594], [9.645, 8.646, 11.574], [10.264, 0.127, 6.415], [8.041, 1.042, 9.729], [0.758, 3.95, 12.295], [1.791, 4.846, 15.133], [5.84, 8.438, 12.185], [2.432, 6.813, 13.197], [9.132, 2.937, 6.079], [0.816, 5.0, 6.003], [6.099, 10.469, 8.225], [2.407, 7.983, 10.606], [6.217, 2.586, 6.349], [9.75, 4.507, 8.468], [0.536, 8.385, 12.368], [9.269, 3.171, 7.683], [0.504, 5.069, 7.601], [4.152, 6.164, 6.291], [0.719, 6.55, 5.438], [4.428, 9.523, 10.324], [3.755, 4.588, 6.522], [4.075, 4.72, 13.163], [2.544, 9.824, 8.596], [3.454, 4.271, 8.085], [3.245, 9.154, 12.725], [7.463, 6.754, 8.607], [5.871, 3.158, 12.365], [7.252, 0.972, 12.23], [3.888, 0.28, 6.602], [4.923, 3.544, 6.023], [3.31, 8.707, 9.478], [9.679, 10.195, 7.878], [8.321, 10.386, 18.567], [3.371, 3.36, 21.668], [0.645, 3.351, 21.862], [4.775, 8.601, 22.158], [3.403, 1.602, 23.618], [8.655, 1.603, 23.619], [10.146, 0.711, 15.27], [10.476, 6.308, 18.726], [0.639, 6.848, 21.867], [8.649, 5.102, 23.633], [2.86, 8.573, 19.721], [2.572, 6.332, 18.036], [4.996, 5.14, 20.112], [5.159, 3.878, 17.743], [10.022, 5.098, 22.158], [3.399, 5.1, 23.628], [0.964, 1.596, 23.677], [9.035, 3.689, 13.905], [3.363, 6.845, 21.67], [9.64, 4.764, 16.536], [8.612, 6.846, 21.672], [6.246, 6.786, 19.543], [8.622, 3.362, 21.672], [0.646, 10.346, 21.859], [5.086, 1.644, 20.046], [7.395, 4.982, 19.759], [2.113, 3.35, 23.25], [8.652, 8.599, 23.623], [0.809, 7.394, 16.505], [6.211, 8.606, 23.688], [8.858, 5.145, 18.377], [1.933, 1.518, 17.293], [9.986, 3.734, 19.305], [8.325, 1.375, 15.543], [4.775, 5.102, 22.157], [7.364, 3.354, 23.255], [5.892, 10.35, 21.866], [6.016, 0.973, 17.605], [1.727, 5.061, 20.406], [5.238, 6.764, 17.795], [7.903, 7.037, 18.399], [7.926, 3.261, 17.744], [3.645, 1.66, 16.306], [0.961, 8.599, 23.682], [1.066, 5.42, 16.784], [6.215, 1.602, 23.68], [10.027, 8.597, 22.155], [6.208, 5.102, 23.686], [9.1, 1.838, 18.693], [4.781, 1.604, 22.154], [3.4, 8.599, 23.625], [7.359, 6.851, 23.258], [5.896, 3.355, 21.865], [1.692, 6.908, 19.772], [5.888, 6.854, 21.871], [1.732, 10.128, 19.92], [3.37, 10.349, 21.669], [6.092, 3.452, 19.605], [8.045, 3.622, 15.629], [7.519, 1.907, 19.921], [2.112, 10.346, 23.25], [2.464, 1.459, 19.234], [8.622, 10.349, 21.67], [1.418, 3.266, 19.784], [0.958, 5.098, 23.684], [10.032, 1.598, 22.152], [7.362, 10.351, 23.252], [9.991, 9.4, 15.952], [10.575, 1.447, 20.056], [2.108, 6.846, 23.254], [5.921, 8.731, 19.937], [6.487, 10.69, 19.481], [1.742, 3.528, 17.804], [9.544, 8.483, 18.019], [10.734, 8.626, 20.044], [5.098, 2.371, 16.877], [5.862, 10.055, 15.183], [1.35, 9.062, 16.34], [10.413, 1.724, 17.0], [6.174, 2.511, 15.515], [4.107, 6.046, 15.677], [5.421, 5.356, 16.67], [1.658, 10.717, 15.552], [3.15, 8.7, 16.254], [3.685, 7.222, 17.004], [6.95, 5.182, 15.942], [6.741, 0.805, 15.89], [0.259, 1.7, 13.672], [1.27, 10.005, 17.95], [6.335, 5.824, 12.225], [3.823, 10.342, 14.832], [3.067, 5.584, 14.242]]}, "run_times": ["melt and quench of 2 cells with the learned potential PET-MAD, 64 runs (164 atoms): 3,118 to 6,490 s each on 4 vCPUs (AMD EPYC).", "r²SCAN relaxation in VASP, 128 runs (164 atoms): 824 to 10,440 s each on 16 vCPUs (AMD EPYC, Intel Xeon).", "HSE06 single point in VASP, 4 runs (164 atoms): 1,146 to 2,116 s each on 16 vCPUs (AMD EPYC)."]}